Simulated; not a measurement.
{"formula": "BiFeO3", "space_group": "R3c", "property": "lattice thermal conductivity", "of": {"temperature_K": 300}, "method": {"name": "the phonons' Boltzmann equation with three-phonon, four-phonon and isotope scattering but none by spins, and wave-like tunnelling between branches, on forces from r²SCAN+U", "program": "The DFT code, phono3py 4.13 and FourPhonon 1.3, with our own scripts for the force constants"}, "notes": ["The conductivity is a mean over directions, for the perfect lattice as it is at 0 K, whether or not that survives to this temperature.", "The force constants were fitted to the forces in 142 randomly displaced supercells, with Born charges found by perturbation theory with PBEsol+U, on the crystal as relaxed in that.", "The forces are those of its antiferromagnetic order at 0 K. Heat that the spins carry is left out, and so is their scattering of phonons. In our test at 300 K, MnF₂, MnO and MnTe, and NiO and Fe₂O₃ with a U, came out at 0.7 to 1.4 times their measured conductivities, but Cr₂O₃ at 3.4 times.", "The strongest bonds set the cubic forces' share, which says little of a loosely held atom.", "The carriers' medians are weighted by the heat that each mode carries, and that of the free path needn't be the product of the other two. These medians follow whichever modes still carry the heat, so more scattering can raise them.", "Branches are counted from the lowest at each wavevector.", "The phonons' mesh has 729 wavevectors, and a listed mode's share of the heat is that of all its equivalent wavevectors together. The modes nearest Γ also stand for the longer waves that the mesh misses, so their shares, and those of the lowest frequencies, depend on the mesh. The four-phonon rates are sampled at random, so the lifetime and share of a mode that is scattered mostly that way can be far off.", "Tunnelling between branches is in the conductivity, and is left out of the shares of the heat and of the medians. Tunnelling isn't calculated again for any figure in grains, with one isotope or without four-phonon scattering.", "The grains' walls are taken to scatter every phonon.", "The heat capacity and the diffusivity too are the vibrations' alone.", "Wavevectors q are in the reciprocal axes of the conventional cell.", "The vibrations are calculated without spin–orbit coupling, which can shift them with such heavy atoms.", "The remaining notes are on the crystal's structure and ground state.", "In our tests on oxides, the gap in r²SCAN with a U missed measured ones by 0.5 eV on average, and was about as often too wide as too narrow.", "r²SCAN+U can choose the wrong magnetic order, or give one to a crystal that really has none."], "caution": "Some of these results are doubtful; see the notes after them.", "values": {"conductivity_W_per_m_K": 3.8, "conductivity_by_axis_W_per_m_K": {"a": 3.9, "b": 3.9, "c": 3.7}, "isotopically_pure_conductivity_W_per_m_K": 3.8, "conductivity_in_100_nm_grains_W_per_m_K": 2.6, "lattice_thermal_diffusivity_mm2_per_s": 1.4, "isochoric_heat_capacity_MJ_per_m3_K": 2.73, "heat_carriers": {"median_free_path_nm": 45, "median_speed_km_per_s": 2.4, "median_lifetime_ps": 17, "percent_of_heat_capacity_that_carries_half_the_heat": 0.4}, "frequency_below_which_heat_is_carried_cm-1": {"50%": 43, "90%": 175}, "percent_of_heat_by_frequency_cm-1": {"0 to 25": 10, "25 to 50": 46, "50 to 75": 24, "75 to 100": 7, "100 to 125": 1, "125 to 150": 0, "150 to 175": 2, "175 to 200": 2, "200 to 225": 2, "225 to 250": 1, "over 250": 5}, "percent_of_heat_by_branch": {"1": 20, "2": 29, "3": 31, "4": 1, "5": 4, "6": 3, "7 to 30": 12}, "modes_that_carry_the_most_heat": [{"branch": 3, "at": "q = (1/9, 0, 0)", "equivalent_wavevectors": 6, "frequency_cm-1": 40, "speed_km_per_s": 5.0, "lifetime_ps": 28, "percent_of_heat": 10.1}, {"branch": 3, "at": "q = (0, 0, 1/3)", "equivalent_wavevectors": 2, "frequency_cm-1": 38, "speed_km_per_s": 4.5, "lifetime_ps": 58, "percent_of_heat": 6.5}, {"branch": 2, "at": "q = (1/9, 0, 1/3)", "equivalent_wavevectors": 6, "frequency_cm-1": 32, "speed_km_per_s": 2.7, "lifetime_ps": 50, "percent_of_heat": 4.7}, {"branch": 3, "at": "q = (1/9, 0, 1/3)", "equivalent_wavevectors": 6, "frequency_cm-1": 55, "speed_km_per_s": 4.3, "lifetime_ps": 18, "percent_of_heat": 4.5}, {"branch": 1, "at": "q = (1/9, 0, 0)", "equivalent_wavevectors": 6, "frequency_cm-1": 19, "speed_km_per_s": 2.6, "lifetime_ps": 47, "percent_of_heat": 4.4}, {"branch": 2, "at": "q = (0, 1/9, 1/3)", "equivalent_wavevectors": 6, "frequency_cm-1": 31, "speed_km_per_s": 2.7, "lifetime_ps": 47, "percent_of_heat": 4.4}, {"branch": 2, "at": "q = (1/9, 0, 0)", "equivalent_wavevectors": 6, "frequency_cm-1": 20, "speed_km_per_s": 2.6, "lifetime_ps": 41, "percent_of_heat": 3.8}, {"branch": 3, "at": "q = (0, 1/9, 1/3)", "equivalent_wavevectors": 6, "frequency_cm-1": 52, "speed_km_per_s": 4.3, "lifetime_ps": 15, "percent_of_heat": 3.6}], "heat_capacity_weighted_anharmonic_linewidth_percent_of_frequency": 4.7, "cubic_forces_at_classical_thermal_displacements_percent_of_harmonic": 15, "four_phonon_percent_of_heat_carrying_phonons_scattering": 15, "tunnelling_percent_of_conductivity": 14}, "measured": ["Measured: thermal conductivity 2.17 W/(m K) (295 K, optothermal Raman thermometry)."], "structure": {"cell": {"a": 5.586, "c": 13.906}, "sites": [["Bi", "6a", 0, 0, 0], ["Fe", "6a", 0, 0, 0.2207], ["O", "18b", 0.1094, 0.352, 0.2854]], "relaxed_in": "r²SCAN+U (U = 2.5 eV on Fe)", "starting_structure": "a measured one from the Crystallography Open Database"}, "ground_state": {"method": "r²SCAN+U", "program": "dft", "energy_above_hull_meV_per_atom": 4, "magnetic_order": "antiferromagnetic"}, "notes_on_the_results": {"notes": ["The conductivity would be 16% higher without four-phonon scattering, and unchanged in the relaxation-time approximation.", "Our own correction for the longest sound waves, which phono3py's mesh samples poorly, gives 16% of the conductivity.", "At 300 K its phonons are strongly damped. Heat then also shifts their frequencies, which is left out, and can change the value by a third or more.", "A separate calculation of its harmonic spectrum, by frozen waves, found no imaginary mode at its own wavevectors."], "on_the_method": {"known_error": "In our test of r²SCAN near 300 K on 7 crystals with such strongly damped phonons, it was typically a factor of 1.4 from the measured value, and mostly too low. None of those was a metal or a magnet, or held hydrogen."}}, "run_times": {"this_property": ["Drawing of randomly displaced supercells: 2 s on 4 vCPUs (Intel Xeon).", "r²SCAN+U single point, 110 runs (spin-polarised): from 16 s (30 atoms, 18 k-points) to 88 s (50 atoms, 2×2×2 k-mesh) on 16 vCPUs, summing to 65 min.", "r²SCAN+U single point, 36 runs (30 atoms, spin-polarised): from 59 s to 2.3 min (both of those: 12 k-points) on 4 vCPUs, summing to 60 min.", "PBEsol+U single point, 2 runs (10 atoms, spin-polarised): 5 s (4×4×4 k-mesh) and 19 s (7×7×7 k-mesh) on 4 vCPUs (AMD EPYC).", "PBEsol+U relaxation (10 atoms, 4×4×4 k-mesh, spin-polarised, 8 steps): 42 s on 4 vCPUs (AMD EPYC).", "PBEsol+U single point with band energies, 3 runs (10 atoms, 7×7×7 k-mesh, spin-polarised): from 11 s (bands at 91 k-points) to 16 s (bands at 117 k-points) on 16 vCPUs (AMD EPYC), summing to 38 s.", "PBEsol+U single point with band energies (10 atoms, 7×7×7 k-mesh, bands at 19 k-points, spin-polarised): 25 s on 4 vCPUs (AMD EPYC).", "PBEsol+U DFPT permittivity and Born charges with their ground state (10 atoms, 5×5×5 k-mesh, 6×6×6 k-mesh for the field's response in a reduced basis, spin-polarised): 2.0 min on 16 vCPUs (AMD EPYC).", "phono3py and FourPhonon, phonon Boltzmann transport with three-phonon scattering and randomly sampled four-phonon processes, after a fit of force constants to given forces (10 atoms, 729 three-phonon q-points): 3.6 min on 16 vCPUs (AMD EPYC).", "Together these used 23 vCPU-hours."]}}